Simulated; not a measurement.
{"formula": "CaIrZn3", "space_group": "P4/nmm", "property": "orbital make-up of the electronic states", "method": {"name": "r²SCAN, with Löwdin's projections of the states", "program": "our DFT code", "known_error": "In our tests on 61 crystals, our DFT code and VASP agreed within 0.05 eV on a centre and 1 point on a share nine times in ten, but another choice of orbitals often changes a share by 10 to 60% of itself, and typically moves a centre by 0.1 eV, or by 0.3 for an early metal's d and 0.7 for a metal's p."}, "notes": ["Our DFT code projects the states on free atoms' orbitals, made orthogonal by Löwdin's method, and our own script averages over energy, so counts and shares are approximate.", "A shell's centre is the mean energy of the middle 80% of its filled states, over all its element's atoms, and its marks are the means around their 10% and 90% points. Its count includes its share of the bonds, so a formally empty shell has one too.", "In our tests against measurement (in arXiv:1505.05245 and arXiv:2007.11150), r²SCAN put the d states of Zn and Cd 1.6 to 3.2 eV too high.", "Energies are from the Fermi level, and states are counted down to −12 eV, or −17 for Zn 3d. A shell may have gaps between its marks, so its centre is a mean and needn't be a level. Weight in a distant band can pull a mark far out, and the centre too.", "Densities of states are of both spins, and are converged to about 5%, except beside narrow peaks and in dips. Those at the Fermi level are averaged over about 0.1 eV, so beside a steep edge they take in its tail.", "The empty d shell of Ca is projected on for the shares, and not for the counts.", "The d shell of Ca is wide enough to take in part of the neighbours' states, so its weight at the Fermi level can be too high.", "These states are calculated without spin–orbit coupling, which would split Ir 5d."], "caution": "Some of these results are doubtful; see the notes after them.", "values": {"filled_shells": {"Ir 5d": {"electrons_per_atom": 8.7, "centre_eV": -2.33, "lower_mark_eV": -4.6, "upper_mark_eV": -1.1}, "Zn 3d": {"electrons_per_atom": 10.0, "centre_eV": -7.2, "lower_mark_eV": -7.7, "upper_mark_eV": -6.8}}, "states_at_the_fermi_level_per_eV_per_atom": 0.42, "mean_states_per_eV_per_atom_in_ranges_from_the_fermi_level": {"−1.5 to 0 eV": 0.45, "−0.3 to 0 eV": 0.55, "0 to 0.3 eV": 0.35, "0 to 1.5 eV": 0.38}, "shares_at_the_fermi_level_percent": {"Ir 5d": 16, "Ca 3d": 16, "Zn 3d": 1, "the rest": 67}, "states_at_the_fermi_level_per_eV_per_atom_of_its_element": {"Ca 3d": 0.33, "Ir 5d": 0.33, "Zn 3d": 0.009}}, "structure": {"origin_choice": 2, "cell": {"a": 6.128, "c": 5.12}, "sites": [["Ca", "2a", 0.75, 0.25, 0], ["Ir", "2c", 0.25, 0.25, 0.2792], ["Zn", "2c", 0.25, 0.25, 0.804], ["Zn", "4e", 0, 0, 0.5]], "relaxed_in": "r²SCAN", "starting_structure": "a calculated one from the Open Quantum Materials Database"}, "ground_state": {"method": "r²SCAN", "program": "our DFT code", "energy_above_hull_meV_per_atom": 39, "magnetic_order": "none"}, "notes_on_the_results": {"notes": ["Within 1.5 eV of the Fermi level the density of states, per eV and atom and averaged over about 0.1 eV, is highest (0.66) at +1.45 eV. Within 1.5 eV of the Fermi level it is lowest (0.19) at +0.65 eV.", "The rest of the states lies in shells that aren't named, such as most elements' outer s, or in no orbital, as between the atoms. At the Fermi level it is so large that the named shells are a poor description. Most metals' empty p shells aren't projected on, so their neighbours' counts and shares take in part of that weight."]}, "run_times": {"this_property": ["Our DFT code, r²SCAN single point with density of states, 2 runs (10 atoms, 252 k-points, 1,573-point k-mesh for the density of states): 15 to 18 s each on 16 vCPUs (AMD EPYC).", "Of these, the runs added for the analysis of the shells (methods run: r²SCAN) used 4.0 vCPU-minutes.", "Of these, the runs added for the analysis of the Fermi level (methods run: r²SCAN) used 4.8 vCPU-minutes.", "A calculation may also rest on runs that weren't added for it."]}}